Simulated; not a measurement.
{"formula": "Ti2SnC", "space_group": "P6_3/mmc", "property": "relaxed structure and ground state", "method": {"name": "r²SCAN", "program": "dft", "spin_orbit_shift_from": {"band gap": "r²SCAN+SOC", "formation energy": "r²SCAN+SOC"}, "in_general": "The crystal is relaxed with density functional theory in a plane-wave PAW code, using r²SCAN, a meta-GGA functional, with spin. DFT starts from a learned potential's guess (PET-MAD or PET-OMat) where that lies near the starting structure, and from the starting structure too where the guess goes far. A few collinear magnetic orders are tried wherever a moment survives, and the relaxation keeps the starting symmetry unless such an order lowers it. All this is at 0 K, for perfectly ordered crystals, without zero-point energy, spin–orbit coupling, a Hubbard U or long-range dispersion forces.", "caveats": ["Grey tin, the reference for Sn, really lies about 0.02 eV per atom below white tin, the metal (Mehl et al., arXiv:2010.07168), and r²SCAN makes that 0.13. So a metal's formation energy can be about 0.1 eV too high for each Sn atom, as our fit to measured intermetallics also finds, with a wide scatter. That changes its energy above competing phases only as far as elemental Sn is one of those competing phases."]}, "notes": ["Grey tin, the reference for Sn, really lies about 0.02 eV per atom below white tin, the metal (Mehl et al., arXiv:2010.07168), and r²SCAN makes that 0.13. So a metal's formation energy can be about 0.1 eV too high for each Sn atom, as our fit to measured intermetallics also finds, with a wide scatter. That changes its energy above competing phases only as far as elemental Sn is one of those competing phases."], "structure": {"cell": {"a": 3.163, "c": 13.737}, "sites": [["Ti", "4f", "1/3", "2/3", 0.5809], ["Sn", "2c", "1/3", "2/3", 0.25], ["C", "2a", 0, 0, 0]], "relaxed_in": "r²SCAN", "starting_structure": "a calculated one from the Materials Project", "before_relaxation": {"space_group": "P6_3/mmc", "cell": {"a": 3.17, "c": 13.695}, "sites": [["Ti", "4f", "1/3", "2/3", 0.5813], ["Sn", "2c", "1/3", "2/3", 0.25], ["C", "2a", 0, 0, 0]]}}, "values": {"volume_Å3_per_atom": 14.88, "density_g_per_cm3": 6.32, "formation_energy_eV_per_atom": -0.801, "cohesive_energy_eV_per_atom": 5.86, "band_gap_eV": 0.0, "formation_energy_with_spin_orbit_eV_per_atom": -0.801, "band_gap_with_spin_orbit_eV": 0.0, "magnetic_order": "none"}, "notes_on_the_results": {"notes": ["Relaxed Ti₂SnC: space group P6_3/mmc, 8 atoms in the primitive cell, 14.88 Å³ per atom, 6.32 g/cm³", "Neighbours: Ti has 3 C at 2.14 Å, 9 Ti (3 at 2.88 and 6 at 3.16 Å) and 3 Sn at 2.96 Å. Sn has 6 Ti at 2.96 Å and 6 Sn at 3.16 Å [anticuboctahedron]. C has 6 Ti at 2.14 Å [CTi₆ octahedron, angles 85 to 95°].", "Formation energy: −0.801 eV per atom, from ω-Ti (space group P6/mmm, lower in r²SCAN than its usual form), grey Sn (space group Fd-3m) and graphite (space group P6_3/mmc).", "Magnetism: no moments. No lower state came from starting with parallel spins.", "Band gap (r²SCAN): none, so it is a metal. The density of states at the Fermi level, averaged over about 0.1 eV, is 0.43 per eV per atom.", "In r²SCAN it is a metal with spin–orbit coupling and without it. The coupling hardly changes the density of states at the Fermi level, though the value then rounds to 0.44.", "In r²SCAN the coupling hardly changes the formation energy."]}, "run_times": {"this_calculation": ["r²SCAN single point, 5 runs (8 atoms): from 4 s (363 k-points, light settings) to 9 s (363 k-points, spin-polarised, light settings) on 4 vCPUs, summing to 32 s.", "r²SCAN relaxation, 2 runs (8 atoms): 25 s (1,024 k-points, 5 steps) and 38 s (432 k-points, 7 steps) on 4 vCPUs.", "r²SCAN single point with band energies (8 atoms, 441 k-points, bands at 164 k-points): 13 s on 4 vCPUs (Intel Xeon 6975P-C).", "r²SCAN single point with density of states (8 atoms, 243 k-points, 1,944-point k-mesh for the density of states): 6 s on 4 vCPUs (AMD EPYC 9R45).", "r²SCAN+SOC single point with density of states (8 atoms, 243 k-points, 1,944-point k-mesh for the density of states): 3 s on one H100 GPU.", "Together these used 7.6 vCPU-minutes and 3 s of an H100."]}}